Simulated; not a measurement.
{"formula": "Ba2TeSe3", "space_group": "Immm", "property": "Bader charges", "method": {"name": "r²SCAN+rVV10, with Bader's analysis of the density", "program": "our DFT code", "known_error": "In our tests on over 100 crystals, our DFT code's and VASP's mean charges of an element differed by 0.01 e in the median, and by about 0.3 e at most, in perchlorates, where our DFT code's match a calculation with all the electrons."}, "notes": ["Sites are numbered by element in the order of the structure's list, and are given only where an element's atoms differ by 0.05 e or more.", "A Bader charge is not an oxidation state: in a salt it's usually smaller, and in an alloy it also counts how the atoms share the space.", "Our own script averages the atoms' charges, and gives any maximum of the density on a bond between two like atoms of a non-metal or metalloid to those atoms.", "Electrons between the atoms, as in an electride, count as an atom's unless the density has a maximum there.", "The values leave out spin–orbit coupling."], "structure": {"cell": {"a": 4.34, "b": 5.388, "c": 17.029}, "sites": [["Ba", "4i", 0, 0, 0.3542], ["Te", "2a", 0, 0, 0], ["Se", "2d", 0.5, 0, 0.5], ["Se", "4i", 0, 0, 0.1656]], "relaxed_in": "r²SCAN+rVV10", "starting_structure": "a calculated one from the Alexandria database"}, "values": {"mean_charges_e": {"Ba": 1.47, "Te": 0.29, "Se": -1.08}, "charges_of_unlike_sites_e": {"Se1": -0.9, "Se2": -1.17}, "mean_basin_volumes_Å3": {"Ba": 28.5, "Te": 32.9, "Se": 36.4}}, "ground_state": {"method": "r²SCAN+rVV10", "program": "our DFT code", "energy_above_hull_meV_per_atom": 43, "magnetic_order": "none"}, "run_times": {"this_property": ["Our DFT code, r²SCAN+rVV10 single point with Bader charges (6 atoms, 480 k-points): 29 s on 4 vCPUs (AMD EPYC)."]}}